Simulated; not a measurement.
{"formula": "MnPd12Cu6", "space_group": "R-3", "property": "orbital make-up of the electronic states", "method": {"name": "r²SCAN, with Löwdin's projections of the states", "program": "our DFT code", "known_error": "In our tests on 61 crystals, our DFT code and VASP agreed within 0.05 eV on a centre and 1 point on a share nine times in ten, but another choice of orbitals often changes a share by 10 to 60% of itself, and typically moves a centre by 0.1 eV, or by 0.3 for an early metal's d and 0.7 for a metal's p."}, "notes": ["Our DFT code projects the states on free atoms' orbitals, made orthogonal by Löwdin's method, and our own script averages over energy, so counts and shares are approximate.", "A shell's centre is the mean energy of the middle 80% of its filled states, over all its element's atoms, and its marks are the means around their 10% and 90% points. Its count includes its share of the bonds, so a formally empty shell has one too.", "Energies are from the Fermi level, and states are counted down to −12 eV. A shell may have gaps between its marks, so its centre is a mean and needn't be a level. Weight in a distant band can pull a mark far out, and the centre too.", "Densities of states are of both spins, and are converged to about 5%, except beside narrow peaks and in dips. Those at the Fermi level are averaged over about 0.1 eV, so beside a steep edge they take in its tail.", "The rest of the states lies in shells that aren't named, such as most elements' outer s, or in no orbital, as between the atoms. Most metals' empty p shells aren't projected on, so their neighbours' counts and shares take in part of that weight.", "The remaining notes are on the crystal's structure and ground state.", "r²SCAN can give a metal moments that are too large, or that the real one lacks, and can choose the wrong order."], "values": {"filled_shells": {"Mn 3d": {"electrons_per_atom": 5.4, "centre_eV": -2.95, "lower_mark_eV": -4.7, "upper_mark_eV": -1.0}, "Pd 4d": {"electrons_per_atom": 9.4, "centre_eV": -2.61, "lower_mark_eV": -4.6, "upper_mark_eV": -0.6}, "Cu 3d": {"electrons_per_atom": 9.8, "centre_eV": -2.09, "lower_mark_eV": -3.7, "upper_mark_eV": -0.8}}, "states_at_the_fermi_level_per_eV_per_atom": 0.82, "mean_states_per_eV_per_atom_in_ranges_from_the_fermi_level": {"−1.5 to 0 eV": 1.83, "−0.3 to 0 eV": 1.04, "0 to 0.3 eV": 0.43, "0 to 1.5 eV": 0.31}, "shares_at_the_fermi_level_percent": {"Pd 4d": 81, "Cu 3d": 9, "Mn 3d": 1, "the rest": 9}, "states_at_the_fermi_level_per_eV_per_atom_of_its_element": {"Mn 3d": 0.16, "Pd 4d": 1.05, "Cu 3d": 0.24}}, "structure": {"cell": {"a": 11.768, "c": 6.618}, "sites": [["Mn", "3a", 0, 0, 0], ["Pd", "18f", 0.0138, 0.1414, 0.6649], ["Pd", "18f", 0.0672, 0.5603, 0.6708], ["Cu", "18f", 0.0343, 0.2808, 0.3298]], "relaxed_in": "r²SCAN", "starting_structure": "a calculated one from the Alexandria database"}, "ground_state": {"method": "r²SCAN", "program": "our DFT code", "energy_above_hull_meV_per_atom": 27, "magnetic_order": "antiferromagnetic"}, "notes_on_the_results": {"notes": ["Within 1.5 eV of the Fermi level the density of states, per eV and atom and averaged over about 0.1 eV, is highest (2.42) at the lower end of that range. Within 1.5 eV of the Fermi level it is lowest (0.19) at +1.35 eV."]}, "run_times": {"this_property": ["Our DFT code, r²SCAN single point with density of states (38 atoms, 5×5×5 k-mesh, 8×8×8 k-mesh for the density of states, spin-polarised): 11 min on 16 vCPUs (Intel Xeon)."]}}